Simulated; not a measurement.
{"formula": "Fe6NiPt", "space_group": "Cmmm", "property": "relaxed structure and formation energy", "method": {"name": "r²SCAN", "program": "dft", "known_error": "On magnetic metals in our tests, it missed measured formation enthalpies by 0.08 eV per atom and volumes by 2% on average. Its competing phases and elements may have used any of our builds. Put on one zero, their energies agreed within 0.13 meV per atom in nine of ten, but about one magnetic run in fifty ended in another state."}, "notes": ["A learned potential took the relaxation's first steps, and DFT finished it. No distortion of lower symmetry was looked for, except any that an order of spins or orbitals brings, so the crystal may be unstable against one.", "The values with spin–orbit coupling rest on a further run, with no atom moved and the spins started along c. All the others leave it out.", "The hull is built from a list of measured and predicted phases of these elements, in the same method. Most of those were relaxed by a learned potential and then loosely by DFT, which in a few left the potential's cell as it was.", "In our tests the cohesive energies of 22 transition metals missed by 0.4 eV per atom on average, and a compound carries its elements' errors in proportion.", "The states at the Fermi level are averaged over about 0.1 eV.", "A label such as Fe1 counts that element's sites, in the structure's order.", "The formation energy is relative to ferromagnetic bcc Fe, ferromagnetic fcc Ni and fcc Pt.", "Our list of phases has no other structure of this formula, so none was compared.", "r²SCAN puts the magnetic metals Cr, Fe and Co too low in energy beside many of their compounds, so one that has been made can seem unstable, most of all where that element is among its competing phases. In our tests, the formation energies of CoSb, Co₂P, Zr₂Co, HfCo₂, FeGe, FeSi and Cr₃Si lay about 0.1 to 0.2 eV per atom above measured ones, but those of Pt's alloys with Cr or Fe (CrPt₃, FePt, FePt₃ and Fe₃Pt) lay about as far below.", "r²SCAN can give a metal moments that are too large, or that the real one lacks, and can choose the wrong order."], "values": {"formation_energy_eV_per_atom": -0.102, "energy_above_hull_meV_per_atom": 44, "cohesive_energy_eV_per_atom": 4.89, "band_gap_eV": 0.0, "states_at_fermi_level_per_eV_per_atom": 0.54, "unenhanced_sommerfeld_coefficient_mJ_per_K2_per_mol_of_atoms": 1.27, "density_g_per_cm3": 9.91, "volume_Å3_per_atom": 12.34, "magnetic_order": "ferromagnetic", "kind_of_order_is_decided_in_this_method": true, "net_moment_μB_per_formula_unit": 18.58, "formation_energy_with_spin_orbit_eV_per_atom": -0.102, "band_gap_with_spin_orbit_eV": 0.0, "states_at_fermi_level_with_spin_orbit_per_eV_per_atom": 0.56, "dimensions_of_bonding": 3, "is_polar": false, "nearest_neighbours_Å": {"Fe–Ni": 2.47, "Fe–Fe": 2.48, "Fe–Pt": 2.53}, "neighbours": {"Fe1": "8 Fe (4 at 2.52 and 4 at 2.87 Å), 2 Ni at 2.53 Å and 2 Pt at 2.53 Å", "Fe2": "2 Ni at 2.47 Å, 9 Fe at 2.48 to 2.87 Å and 2 Pt at 2.57 Å", "Fe3": "8 Fe (2 at 2.48, 4 at 2.52 and 2 at 2.58 Å), 2 Ni at 2.87 Å and 2 Pt at 2.87 Å", "Ni": "12 Fe (4 at 2.47, 4 at 2.53 and 4 at 2.87 Å)", "Pt": "12 Fe (4 at 2.53, 4 at 2.57 and 4 at 2.87 Å)"}, "shortest_distances_of_other_pairs_Å": {"Ni–Pt": 3.0}, "lowest_mixture_of_other_formulas": [{"formula": "Fe5Pt", "space_group": "Cmmm", "share_of_atoms": 0.75, "formation_energy_eV_per_atom": -0.16, "structure_is_from": "Alexandria"}, {"formula": "FeNi", "space_group": "P4/mmm", "share_of_atoms": 0.25, "formation_energy_eV_per_atom": -0.105, "structure_is_from": "the Materials Project"}], "energy_above_that_mixture_meV_per_atom": 44}, "structure": {"cell": {"a": 5.998, "b": 8.136, "c": 4.044}, "sites": [["Fe", "4e", 0.25, 0.25, 0], ["Fe", "4h", 0.2369, 0, 0.5], ["Fe", "4j", 0, 0.2495, 0.5], ["Ni", "2a", 0, 0, 0], ["Pt", "2b", 0.5, 0, 0]], "relaxed_in": "r²SCAN", "before_relaxation": {"source": "a calculated one from the Alexandria database", "space_group": "Cmmm", "cell": {"a": 6.1, "b": 8.126, "c": 4.024}, "sites": [["Fe", "4e", 0.25, 0.25, 0], ["Fe", "4h", 0.2359, 0, 0.5], ["Fe", "4j", 0, 0.2501, 0.5], ["Ni", "2a", 0, 0, 0], ["Pt", "2b", 0.5, 0, 0]]}}, "run_times": {"relaxation_and_ground_state": ["The learned potential PET-OMat, first guess at the structure, which DFT may not use (8 atoms): 11 s on 4 vCPUs (AMD EPYC).", "r²SCAN single point, 9 runs (8 atoms): from 11 s (90 k-points, spin-polarised) to 30 s (480 k-points, spin-polarised, light settings) on 4 vCPUs (AMD EPYC), summing to 3.1 min.", "r²SCAN single point, 18 runs (spin-polarised): from 12 s (16 atoms, 240 k-points, light settings) to 32 s (16 atoms, 256 k-points, light settings) on 16 vCPUs (AMD EPYC), summing to 6.5 min.", "r²SCAN relaxation, 5 runs (spin-polarised): from 13 s (8 atoms, 384 k-points, 4 steps) to 44 s (16 atoms, 240 k-points, 8 steps) on 16 vCPUs (AMD EPYC), summing to 1.8 min.", "r²SCAN single point with band energies (8 atoms, 864 k-points, bands at 346 k-points, spin-polarised): 27 s on 16 vCPUs (AMD EPYC).", "r²SCAN single point with density of states (8 atoms, 216 k-points, 1,728-point k-mesh for the density of states, spin-polarised): 17 s on 16 vCPUs (AMD EPYC).", "r²SCAN+SOC single point with density of states (8 atoms, 216 k-points, 1,728-point k-mesh for the density of states): 40 s on 16 vCPUs (AMD EPYC).", "Together these used 2.8 vCPU-hours."]}}